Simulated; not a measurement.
{"formula": "NaInBr4", "space_group": "P2_12_12_1", "property": "lattice thermal conductivity", "of": {"temperature_K": 600}, "method": {"name": "the phonons' Boltzmann equation with three-phonon, four-phonon and isotope scattering, and wave-like tunnelling between branches, on forces from r²SCAN+rVV10", "program": "The DFT code, phono3py 4.13 and FourPhonon 1.3, with our own scripts for the force constants", "known_error": "In our tests near 300 K, some in PBEsol, crystals that were too anharmonic for this method or had imaginary modes came out at 0.3 to 4 times the measured value."}, "notes": ["An element's sites are numbered in the order in which the structure lists them.", "Wavevectors q are in the reciprocal axes of the conventional cell.", "The remaining notes are on the crystal's structure and ground state.", "The gap of a halide in r²SCAN+rVV10 is typically 25 to 35% too narrow, by our tests."], "caution": "Some of these results are doubtful; see the notes after them.", "structure": {"cell": {"a": 6.72, "b": 10.336, "c": 10.827}, "sites": [["Na", "4a", 0.0565, 0.0328, 0.145], ["In", "4a", 0.0289, 0.7431, 0.7867], ["Br", "4a", 0.1478, 0.5491, 0.9069], ["Br", "4a", 0.1527, 0.7529, 0.2086], ["Br", "4a", 0.1772, 0.9458, 0.8835], ["Br", "4a", 0.1876, 0.7427, 0.576]], "relaxed_in": "r²SCAN+rVV10", "starting_structure": "a measured one from the Crystallography Open Database"}, "values": {"conductivity_W_per_m_K": null}, "ground_state": {"method": "r²SCAN+rVV10", "program": "dft", "energy_above_hull_meV_per_atom": 35, "magnetic_order": "none"}, "notes_on_the_results": {"notes": ["The conductivity isn't settled, since in displacements as large as thermal motion's at 600 K the cubic forces are 34.4% of the harmonic ones, and we trust force constants of the lattice at rest only up to 30%. The fitted force constants give no imaginary phonon.", "Its phonons' widths are on average 29.1% of their frequencies, counting none as over 100%, where we trust this perturbation theory only up to 8%. Without four-phonon scattering, whose calculated rates are unsure once they are so high, the mean width would be 15.7%. The solution itself came to 0.23 W/(m K), as a mean over directions. That and the figures below may be far off, and count as no values. In our tests, crystals that were too anharmonic mostly came out at 0.4 to 0.9 times their measured conductivities, but CuI at 4 times. The force constants were fitted to the forces in 70 randomly displaced supercells, with Born charges found by perturbation theory with r²SCAN.", "By direction, the solution came to 0.24 W/(m K) along a, 0.25 along b and 0.21 along c.", "The heat capacity is 1.31 MJ/(m³ K). In displacements as large as classical thermal motion's, the cubic forces are 34% of the harmonic ones. The strongest bonds set that figure, which says little of a loosely held atom. Over all the modes, most of which carry little heat, the phonons' widths are on average 29.1% of their frequencies, and would be 15.7% without four-phonon scattering. Four-phonon collisions make 31% of the scattering of those that carry the heat.", "Half of the heat is carried by phonons below 18 cm⁻¹, and nine tenths below 53, in a spectrum that reaches 249 and whose widest gap runs from 191 to 214. Half is carried by free paths of over 2.5 nm, in modes that hold 0.58% of the heat capacity. Half is carried by phonons that are faster than 1.1 km/s, and half by those that live longer than 2.1 ps. These medians follow whichever modes still carry the heat, so more scattering can raise them.", "By frequency, in steps of 10 cm⁻¹ from zero, the shares of the heat are 12, 47, 19, 7, 3, 3, 2 and 2%, with 4% above 80. By branch, counted from the lowest at each wavevector, the first 6 carry 24, 25, 21, 5, 5 and 2%, and the other 66 together 18%.", "These are the 8 modes with the largest shares of the heat on this mesh of 225 wavevectors, each with its number of equivalent wavevectors, its frequency, speed and lifetime, and their joint share: branch 3 at q = (1/9, 0, 0), ×2, 14 cm⁻¹, 2.5 km/s, 6.2 ps, 5.3%; branch 3 at q = (1/9, 0, 1/5), ×4, 19 cm⁻¹, 2.2 km/s, 2.8 ps, 3.5%; branch 3 at q = (0, 1/5, 0), ×2, 15 cm⁻¹, 2.2 km/s, 3.5 ps, 2.8%; branch 3 at q = (0, 0, 1/5), ×2, 13 cm⁻¹, 2.0 km/s, 4.4 ps, 2.8%; branch 2 at q = (1/9, 1/5, 1/5), ×8, 14 cm⁻¹, 1.2 km/s, 3.7 ps, 2.6%; branch 2 at q = (0, 0, 1/5), ×2, 8 cm⁻¹, 1.2 km/s, 11 ps, 2.6%; branch 1 at q = (0, 0, 1/5), ×2, 7 cm⁻¹, 1.3 km/s, 9.6 ps, 2.5%; branch 1 at q = (1/9, 0, 0), ×2, 7 cm⁻¹, 1.2 km/s, 12 ps, 2.4%. The modes nearest Γ also stand for the longer waves that the mesh misses, so their shares, and those of the lowest frequencies, depend on the mesh. The four-phonon rates are sampled at random, so the lifetime and share of a mode that is scattered mostly that way can be far off.", "It would be 14% higher without four-phonon scattering, the same with one isotope of each element, and the same by relaxation times. Tunnelling between modes gives 74% of it, or 0.17 W/(m K), which is left out of the shares of the heat above. Our own correction for the longest sound waves, which phono3py's mesh samples poorly, gives 4% of the conductivity. In grains of 100 nm, whose walls scatter every phonon, it is 0.23 W/(m K), or 100% as much. That includes 0.17 W/(m K) of tunnelling, which was calculated again with the walls' scattering added to the modes' widths. Of the heat in those grains, tunnelling aside, half is carried below 19 cm⁻¹ and nine tenths below 54, and the lowest three branches carry 69%. With tunnelling, the conductivity within such a grain is 0.24 W/(m K) along a, 0.25 along b and 0.20 along c. Tunnelling isn't calculated again for the mean values without four-phonon scattering and with one isotope of each element, but is held at 0.17 W/(m K).", "By the fitted force constants, the lowest optical mode at Γ is 25 cm⁻¹, with 64% of its kinetic energy on Br (29% on Br4 and 17% on Br3), 22% on In and 14% on Na; and the lowest mode of the waves that double the cell, at q = (0, 1/2, 0), is 18 cm⁻¹, with 71% of its kinetic energy on Br (21% on Br2 and 17% on Br1) and 24% on In. Under 40 cm⁻¹ the fit can be off by tens of cm⁻¹, and can hide a weak instability. A mode can be low because its atoms are heavy, so these shares needn't show which atom is held most loosely.", "At 600 K its phonons are strongly damped. Heat then also shifts their frequencies, which is left out, and can change the value by a third or more.", "A separate calculation of its harmonic spectrum, by frozen waves, found no imaginary mode at its own wavevectors."]}, "run_times": {"this_property": ["Drawing of randomly displaced supercells: 1 s on 4 vCPUs (AMD EPYC).", "r²SCAN+rVV10 single point, 74 runs: from 7 s (72 atoms, 1 k-point) to 32 s (120 atoms, 4 k-points) on 16 vCPUs (AMD EPYC), summing to 18 min.", "r²SCAN DFPT permittivity and Born charges with their ground state (24 atoms, 16 k-points, further k-points of its own for the field's response): 29 s on 16 vCPUs (AMD EPYC).", "phono3py and FourPhonon, phonon Boltzmann transport with three-phonon scattering and randomly sampled four-phonon processes, after a fit of force constants to given forces (24 atoms, 225 three-phonon q-points): 5.2 min on 16 vCPUs (AMD EPYC).", "Together these used 6.4 vCPU-hours."]}}